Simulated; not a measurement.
{"formula": "Pb2ZrTiO6", "space_group": "R3m", "property": "point defect", "of": {"defect": "interstitial Co"}, "method": {"name": "DD-RSH-CAM supercell at one k-point, with the atoms relaxed from where r²SCAN left them after a search in PBEsol, and corrected for its size, with r²SCAN's changes of energy in a larger supercell of 130 atoms", "program": "VASP 6.6.1, with our DFT code for the band gap and the permittivities, and pydefect 0.10.1 for the correction", "known_error": "Only four levels of V to Ni in semiconductors were checked, which were 0.5 eV from measured ones on average and up to 1.2; those tests had no larger supercell and no relaxation in the hybrid. This method failed a later check on impurities of many sorts, though it would have passed without the cases in Ge. It missed 6 of 24 measured levels, and we allowed at most a fifth. With each missed one put at a band edge, it was off by 19% of the gap on average, and a guess of mid-gap by 28%. That leaves out 82 more, which it hadn't settled or hadn't been run for. Of the 17 in hosts other than Ge it missed 3, and was off by 14%, against that guess's 25%."}, "notes": ["Charges from +4 to +1 were calculated, in a supercell of 60 atoms whose images lie 10.0 Å apart. There, at one mean-value k-point, away from Γ, VASP relaxed 34 defect structures with PBEsol, and then, with r²SCAN, the best at each charge that the defect held. A relaxation stops, often at its first step in the second functional, once it is predicted to gain under 4 meV more in the first or 8 meV in the second, and that gain is counted. One that runs out of steps may have up to 50 meV left. The size correction (after Kumagai and Oba) uses a static permittivity of 30 to 171 by axis.", "Only its likeliest places were calculated, so a lower one may have been missed. Only the nearest neighbours are listed, so longer bonds may be left out.", "The remaining notes are on the crystal's structure and ground state.", "In a wide-gap oxide of Ti, V, Nb, Ta, Mo or W, the gap in r²SCAN is typically 0 to 15% below the measured edge of absorption, by our tests."], "caution": "Some of these results are doubtful; see the notes after them.", "values": {"host_band_gap_eV": 4.36, "stable_charges": [4, 3, 2, 1, 0], "further_charges_may_be_stable": true, "transition_levels": [{"charges": "+4/+3", "above_valence_band_eV": 0.17, "below_conduction_band_eV": 4.2}, {"charges": "+3/+2", "above_valence_band_eV": 1.68, "below_conduction_band_eV": 2.69}, {"charges": "+2/+1", "above_valence_band_eV": 2.93, "below_conduction_band_eV": 1.43}, {"charges": "+1/0", "above_valence_band_eV": null, "below_conduction_band_eV": null}], "capture_of_a_carrier": {"charge_before": 3, "captures": "electron", "zero_phonon_line_eV": 2.69, "relaxation_energy_eV": 0.86, "mean_phonon_energy_meV": 69, "huang_rhys_factor": 12.5, "classical_barrier_to_nonradiative_capture_eV": 0.97, "emission_peak_if_radiative_eV": 1.83, "emission_width_at_300_K_eV": 0.61}}, "structure": {"cell": {"a": 5.735, "c": 14.245}, "sites": [["Pb", "3a", 0, 0, 0], ["Pb", "3a", 0, 0, 0.4975], ["Zr", "3a", 0, 0, 0.7296], ["Ti", "3a", 0, 0, 0.2297], ["O", "9b", 0.1667, 0.8333, 0.2936], ["O", "9b", 0.1768, 0.8232, 0.7987]], "relaxed_in": "r²SCAN", "starting_structure": "a calculated one from the Materials Project"}, "ground_state": {"method": "r²SCAN", "program": "our DFT code", "energy_above_hull_meV_per_atom": 31, "magnetic_order": "none"}, "notes_on_the_results": {"notes": ["VASP then relaxed the perfect cell and four of the defect's structures in DD-RSH-CAM, on the same lattice. The perfect cell's atoms moved by up to 0.05 Å, which gained 0.11 eV, and the defect's structures were given the same moves beforehand. The valence-band top is the perfect cell's highest level, moved by r²SCAN's step from its k-point to the true top, and the gap of 4.4 eV is DD-RSH-CAM's by our DFT code. These values leave out spin–orbit coupling, which narrows the ground state's gap by 0.04 eV. DD-RSH-CAM's share of exact exchange falls from 100% at short range to 16% at long range, which is the inverse of the crystal's electronic permittivity, and is half way between at 0.3 Å. Where a band edge is made of d levels whose shell isn't full, DD-RSH-CAM's gap can be far too wide: by 1 to 3 eV in the monoxides from MnO to NiO (Liu et al., 2020, J. Phys.: Condens. Matter 32, 015502). In our tests it is 0.7 eV too wide in TiO₂, whose shell is empty, and in LiCoO₂, whose cobalt has no moment, it is 6.5 eV where HSE06 gives 4.2.", "With r²SCAN, VASP also relaxed the states that are stable or nearly so in a larger supercell, of 130 atoms whose images lie 12.8 Å apart, and corrected them likewise. That changed their energies by +0.06 eV at +4, +0.11 eV at +3, +0.13 eV at +2 and +0.10 eV at +1. DD-RSH-CAM wasn't run in that cell, and its energies at those charges are given the same changes.", "As the Fermi level rises through the gap, the defect's charge goes from +4 to +3, then +2, then +1, then 0. (+4/+3) lies 0.17 eV above the valence-band top and 4.20 eV below the conduction-band bottom. (+3/+2) lies 1.68 eV above the valence-band top and 2.69 eV below the conduction-band bottom. (+2/+1) lies 2.93 eV above the valence-band top and 1.43 eV below the conduction-band bottom. (+1/0) isn't settled: at a charge of 0, a further electron may well be held like the one before it, but this method can't show by how much. It isn't known whether the defect can turn negative.", "Counting from the valence-band top, the study from r²SCAN's energies, in HSE06's gap of 3.9 eV, has (+4/+3) at 0.55 eV; (+3/+2) at 1.39 eV; (+2/+1) at 2.39 eV; (+1/0) not settled. That puts (+4/+3) 3.34 eV, (+3/+2) 2.49 eV and (+2/+1) 1.49 eV below HSE06's conduction-band bottom.", "At a charge of +3, with two unpaired electrons and 83% of the atoms' spin on one Co, it has 4 O at 1.86 Å, and one Pb atom has moved 0.8 Å away from it. At a charge of +2, with one unpaired electron and 81% of the atoms' spin on one Co, it has 4 O at 1.94 Å, and one Pb atom has moved 0.8 Å away from it. At a charge of +4, with three unpaired electrons and 68% of the atoms' spin on one Co, it has 4 O at 1.83 Å, and one Pb atom has moved 0.8 Å away from it. At a charge of +1, with two unpaired electrons and 86% of the atoms' spin on one Co, it has 4 O at 2.09 to 2.14 Å, and one Pb atom has moved 0.7 Å away from it.", "The defect's own relaxation in DD-RSH-CAM gained 0.20 eV at +4, 0.09 eV at +3, 0.09 eV at +2 and 0.07 eV at +1.", "At a charge of +3 the defect can capture an electron from the conduction-band bottom, which frees 2.69 eV. The atoms then move, by 2.0 amu^½ Å in mass-weighted distance, and give 0.86 eV to phonons, so the emission peaks at 1.83 eV. Of that relaxation, 0.36 eV is the correction for the cell's size, mostly for the ions' polarisation beyond it. The motion and its forces are only those within the cell. By the forces that set off that motion, the phonons' mean energy is 69 meV, and so the Huang–Rhys factor is 12. That makes the band 0.57 eV wide at half its height in the cold, and 0.61 eV at 300 K. The two states' parabolas cross 0.97 eV up, which is the classical barrier to capture without light. Any error in DD-RSH-CAM's gap passes into these energies. Stiff modes rule the phonons' mean energy, so the Huang–Rhys factor is a lower bound. This isn't the light of a transition within Co's own d or f shells, which wasn't calculated. This hybrid's light wasn't checked against measurement.", "At a charge of +3 at least one starting structure didn't settle, or rearranged the whole cell, and is left out. Where Co has a partly filled d or f shell, its levels are less sure, since its starting structures and spins come from semilocal functionals, and a hybrid too can misplace such a shell. That near the valence-band top, and at so high a charge, (+4/+3) may not lie in the gap at all, given the error of the correction for the cell's size.", "In r²SCAN another spin lay about as low at a charge of +1. The hybrid may not have been run with that spin, so such a charge may be more stable than it seems here.", "The functionals r²SCAN, HSE06 and DD-RSH-CAM agree that this defect can turn positive (a donor level), and that it is stable at a charge of +4, +3, +2, +1 and 0. A level counts here however deep it is, and needn't dope the crystal. Further charges may be stable in each. Of the levels that can be compared, (+4/+3) differs most: r²SCAN, HSE06 and DD-RSH-CAM put it 14%, 4% and 4% of the way up their gaps, and differ by 10% of the gap. Levels that aren't settled in r²SCAN, HSE06 or DD-RSH-CAM are left out of this comparison, and the functionals may differ more on those. These results aren't independent: each hybrid starts from r²SCAN's structures and spins and tries no other charge, and r²SCAN takes HSE06's band edges.", "Across a series of dopants between the atoms in this crystal, r²SCAN, HSE06 and DD-RSH-CAM only partly agree on the trend of the levels that all three give as values. Among 6 dopants, 13 pairs of those levels have the same charges and lie at least 5% of the gap apart in some functional, and all three put 9 of these pairs in the same order. That leaves out any level that one of them doesn't settle, on which they may agree less. On whether a dopant can turn positive, negative, both or neither anywhere in the gap, they agree for 5 of the 5 whose stable charges all three give.", "The remaining notes are on the crystal's structure and ground state.", "Another structure of this formula, one from the Materials Project in space group P4mm, lies 10 meV per atom below the crystal."]}, "run_times": {"this_property": ["Our DFT code, r²SCAN DFPT permittivity and Born charges with their ground state (10 atoms, 4×4×4 k-mesh, further k-points of its own for the field's response): 16 s on 4 vCPUs (AMD EPYC).", "Our DFT code, RPA@r²SCAN dielectric matrix at one q-point with its ground state (10 atoms, 4 k-points, 1,214 empty bands, 150 eV screening cutoff): 10 s on 16 vCPUs (AMD EPYC).", "Our DFT code, DD-RSH-CAM single point (10 atoms, 50 k-points): 21 s on 16 vCPUs (AMD EPYC).", "Our DFT code, DD-RSH-CAM's screened stand-in single point with band energies (10 atoms, 50 k-points, bands at 3 k-points): 44 s on 16 vCPUs (AMD EPYC).", "Our DFT code, r²SCAN single point (10 atoms, 4×4×4 k-mesh): 6 s on 4 vCPUs (AMD EPYC).", "Our DFT code, HSE06 single point with band energies (10 atoms, 50 k-points, bands at 3 k-points): 34 s on 16 vCPUs (AMD EPYC).", "Our DFT code, r²SCAN single point with band energies (10 atoms, 5×5×5 k-mesh, bands at 4 k-points): 7 s on 4 vCPUs (AMD EPYC).", "Our DFT code, r²SCAN DFPT Γ-point phonons, permittivity and Born charges with their ground state (10 atoms, 4×4×4 k-mesh, further k-points of its own for the field's response): 17 s on 16 vCPUs (AMD EPYC).", "Our DFT code, r²SCAN DFPT Γ-point phonons with their ground state (10 atoms, 320 k-points): 36 s on 16 vCPUs (AMD EPYC).", "pydefect, finite-size charge corrections, 51 runs: 1 to 4 s each on 4 vCPUs, summing to 2.1 min.", "Its runs, timed or not, include those on the perfect crystal, and the semilocal search for the defect's structures."]}}